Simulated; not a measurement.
{"formula": "GdMgAg", "space_group": "P-62m", "property": "a calculation that gave no result", "of": {"calculation": "the Boltzmann equation for a magnet"}, "method": {"name": "An attempt at harmonic phonons and their coupling to each spin's electrons by linear response in PBEsol, without spin–orbit coupling, and then at the Boltzmann equation", "program": "dft"}, "notes": ["The remaining notes are on the crystal's structure and ground state.", "r²SCAN can choose the wrong magnetic order in a metal."], "caution": "The crystal's structure or ground state is in some doubt; see the notes after the results.", "structure": {"cell": {"a": 7.59, "c": 4.317}, "sites": [["Gd", "3f", 0.4153, 0, 0], ["Mg", "3g", 0.7588, 0, 0.5], ["Ag", "1a", 0, 0, 0], ["Ag", "2d", "1/3", "2/3", 0.5]], "relaxed_in": "r²SCAN", "starting_structure": "a calculated one from the Open Quantum Materials Database"}, "ground_state": {"method": "r²SCAN", "program": "dft", "energy_above_hull_meV_per_atom": 0, "magnetic_order": "antiferromagnetic", "kind_of_order_is_decided_in_this_method": false}, "notes_on_the_results": {"notes": ["It was stopped before it finished.", "The remaining notes are on the crystal's structure and ground state.", "The magnetic order is undecided, since the lowest states are too close to rank with confidence.", "In its magnetic order, a distortion strains the crystal by up to 0.6% and shifts atoms by up to 0.02 Å, which is averaged out in the structure that is given."]}, "run_times": {"this_calculation": ["PBEsol single point (18 atoms, 24 k-points, spin-polarised): 47 s on 4 vCPUs (Intel Xeon).", "PBEsol single point (18 atoms, 240 k-points, spin-polarised): 46 s on 16 vCPUs (AMD EPYC).", "PBEsol relaxation (18 atoms, 105 k-points, spin-polarised, 6 steps): 64 s on 16 vCPUs (AMD EPYC).", "PBEsol DFPT electron–phonon coupling with its ground state and Boltzmann resistivity, unfinished (18 atoms, 108 k-points, 4-point q-mesh, spin-polarised): 20 h on 60 vCPUs (Intel Xeon).", "Together these used 1201 vCPU-hours."]}}